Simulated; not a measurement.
{"material": "amorphous SiO₂/largely crystalline HfO₂ with an oxide layer of 50% Eu and 50% Nb", "family": "dipole layers between amorphous silica and largely crystalline hafnia", "design": {"dopant": "Eu", "codopant": "Nb", "share": 50}, "added_cations_1e14_per_cm2": {"Eu": 3.63, "Nb": 3.63}, "method": "Learned potentials made this structure. NEP89 quenched the two films, and PET-MAD relaxed them, and then, with every mass set to 25 u, melted the middle of the stack at 5000 K, held it at 3200 K for 4.5 ps, cooled it to 1400 K in 9 ps and then to 100 K, and relaxed it. r²SCAN in VASP at 420 eV (PAW, Γ point, dipole correction) then relaxed it for up to 12 steps, towards 0.12 eV/Å. Atoms tagged 0 stayed where the potentials put them, and those tagged 2 moved as one body. A threshold shift is the vacuum step of a blank, which is the same stack with a layer of HfO₂, less this stack's. The learned potential is poor for open 4f shells, so it melted Y in place of Eu, and only the DFT relaxation tells the two apart. There Eu is trivalent, with its 4f electrons held in the core, so their levels are left out of the gap. Our DFT code has no PAW file of Eu, Gd or Yb with 4f in the core, so VASP calculated these cells. The undoped ones are our DFT code's.", "check_against_measurements": "This method missed its check: for six elements, differences between mean shifts were 0.32 V off, where 0.25 was allowed and predicting no change gives 0.44. That supports a large change's direction, and not its size. The other quantities are unchecked. No measured shift was compared for Eu. No measured shift was compared for Nb.", "limits": "There is no silicon channel, gate metal or fixed charge, and the layer was put at the interface by hand. The potentials have no explicit long-range electrostatics. PET-MAD's energies favour large dipoles more than r²SCAN's do, so it probably exaggerates differences between layers. The slab's free faces can set its gap. The melt's height is fixed by an assumed volume for each oxide, which the added thickness mostly repeats.", "note": "This is one small glass. Its step scatters from glass to glass by 0.6 to 1.2 V, depending on the layer, so only the mean of many is a prediction. A state's shares are of its weight inside VASP's PAW spheres, and another division would give other shares.", "zero_of_the_shifts": "The blank only adds HfO₂ to HfO₂, which should shift nothing, yet its vacuum step lies 0.26 ± 0.05 V from that of the stack with no layer, for an unknown cause. So the zero of these shifts is unsure by about that much, and those from the blank were mostly more negative than the measured ones. This layer's mean shift is negative from the blank and positive from the stack with no layer, so the calculation doesn't show which way it moves a threshold.", "threshold_shift_of_all_cells_V": {"mean": -0.213, "standard_error": 0.067, "cells": 127, "mean_from_the_stack_with_no_layer": 0.052}, "r2SCAN": {"vacuum_step_hafnia_less_silica_eV": -1.549, "slab_gap_eV": 3.096, "highest_filled_state_shares": {"O": 0.9, "Si": 0.0, "Hf": 0.08, "Eu": 0.02, "Nb": 0.0}, "lowest_empty_state_shares": {"O": 0.17, "Si": 0.0, "Hf": 0.11, "Eu": 0.02, "Nb": 0.71}, "threshold_shift_V": 0.088, "largest_force_left_eV_per_angstrom": 0.069, "dopants": {"Eu": {"effective_coordination_number": 5.34, "oxygen_bond_angstrom": 2.311, "share_of_its_oxygens_on_Si": 0.35, "share_of_its_oxygens_on_Hf": 0.7}, "Nb": {"effective_coordination_number": 4.8, "oxygen_bond_angstrom": 1.963, "share_of_its_oxygens_on_Si": 0.3, "share_of_its_oxygens_on_Hf": 0.65}}, "Si_O_Si_bridges": 40, "oxygens_on_one_Si": 16, "O_O_bonds": 0}, "structure_from_the_learned_potentials": {"cell_angstrom": [10.5, 10.5, 29.0], "elements": "O Si O O O O O O O O O O O Si Si Si O O Si Si O O O O Si Si O Si Si O Si O Si O O O O Si O Si Si O O O Si O O O O O Si O O O O O O O Si O Si O Si O O Si Si Si Si O O O Hf O O Hf Hf O O O O O O O O O O O O Hf O O O Hf O Hf O O O O O O Hf O Hf O O Hf Hf Hf O O Hf O O O Hf Hf O O O O Hf O Hf Hf O Hf O Hf O Hf O O Hf Hf O O O Hf O O O Hf Eu O O O O Nb O O O O O O O O O Eu Eu O O Eu Nb O Nb Nb", "tags": "011001110001000011001101111100011001001110000010100101100001111000110011111211222221112122211112112122211122112122221122112121221122211222111212111111111111111111111111", "positions_angstrom": [[9.02, 7.674, 5.905], [8.545, 8.071, 12.063], [3.769, 7.745, 10.293], [6.569, 7.898, 8.515], [5.704, 0.952, 7.557], [5.432, 2.755, 15.92], [1.482, 7.214, 17.38], [2.311, 1.494, 9.939], [7.184, 9.766, 5.967], [5.627, 4.313, 5.339], [6.888, 3.154, 7.224], [1.367, 3.59, 11.226], [9.786, 10.264, 5.865], [10.114, 6.482, 6.243], [3.222, 9.884, 6.185], [6.782, 3.162, 5.596], [10.129, 8.259, 12.406], [3.503, 5.567, 11.807], [4.653, 4.762, 6.605], [9.652, 3.538, 5.88], [5.678, 6.034, 10.229], [1.254, 7.188, 10.613], [3.261, 10.345, 7.737], [5.888, 2.338, 9.618], [1.213, 8.812, 17.015], [2.304, 7.884, 9.596], [1.896, 9.447, 9.568], [0.781, 7.134, 12.144], [9.175, 4.836, 8.502], [6.327, 1.685, 5.105], [5.993, 0.391, 6.033], [6.853, 10.264, 9.574], [4.548, 6.656, 11.213], [0.166, 2.249, 5.738], [3.303, 5.57, 6.18], [9.459, 3.499, 12.393], [5.41, 5.811, 7.571], [2.508, 6.942, 6.597], [5.282, 7.306, 12.546], [6.41, 1.015, 10.502], [7.637, 8.944, 9.164], [2.224, 7.022, 8.19], [3.272, 8.268, 6.105], [9.987, 6.098, 7.835], [8.67, 9.215, 6.396], [1.891, 0.118, 5.564], [8.331, 8.253, 10.475], [4.352, 3.371, 7.441], [7.673, 1.374, 11.4], [10.084, 5.055, 5.433], [0.534, 0.724, 6.268], [9.794, 4.443, 9.921], [1.067, 7.062, 5.886], [0.987, 1.287, 12.462], [5.558, 1.61, 13.598], [8.748, 9.251, 8.017], [8.274, 3.358, 5.024], [9.363, 3.619, 7.463], [5.638, 2.512, 8.03], [5.109, 0.485, 11.337], [4.38, 1.07, 12.658], [1.712, 9.267, 15.581], [10.427, 4.286, 11.374], [4.597, 10.316, 5.465], [0.81, 0.624, 7.897], [6.348, 6.304, 8.771], [1.986, 2.1, 11.447], [6.44, 1.997, 14.881], [2.168, 0.381, 8.787], [7.698, 5.417, 8.766], [1.408, 4.47, 14.398], [10.497, 5.685, 12.219], [8.958, 10.328, 16.094], [0.662, 8.76, 20.275], [10.126, 0.297, 14.531], [2.02, 0.79, 23.543], [2.087, 4.258, 19.603], [1.973, 2.065, 18.743], [3.769, 7.188, 23.975], [3.769, 9.996, 23.916], [7.268, 9.997, 23.923], [7.271, 1.939, 23.974], [3.769, 4.746, 23.921], [5.291, 8.657, 15.015], [1.156, 5.957, 19.799], [6.991, 3.468, 20.382], [9.009, 4.793, 21.967], [2.52, 1.558, 15.925], [9.018, 7.514, 22.16], [9.018, 0.792, 23.546], [5.518, 10.041, 21.962], [3.388, 0.049, 13.416], [7.476, 0.731, 19.987], [3.733, 1.851, 17.583], [3.83, 3.474, 20.365], [2.019, 6.04, 23.548], [3.122, 5.909, 15.599], [6.74, 5.883, 19.859], [9.008, 10.041, 21.962], [6.701, 6.008, 14.949], [7.267, 4.748, 23.929], [5.518, 4.792, 21.966], [5.52, 0.791, 23.547], [3.711, 3.995, 17.639], [1.929, 0.181, 19.896], [5.814, 7.943, 17.819], [3.769, 1.936, 23.973], [0.27, 3.377, 22.448], [1.781, 0.444, 14.51], [5.534, 7.554, 19.783], [2.017, 4.788, 21.965], [0.271, 3.546, 20.3], [3.771, 8.626, 22.445], [2.02, 2.262, 22.156], [5.519, 7.513, 22.162], [2.017, 10.037, 21.96], [1.104, 5.442, 16.237], [4.844, 4.707, 16.041], [0.267, 9.996, 23.913], [0.27, 7.188, 23.973], [7.063, 0.572, 15.458], [0.025, 0.807, 19.676], [0.27, 8.625, 22.444], [7.154, 8.528, 20.361], [7.269, 3.382, 22.451], [10.374, 2.451, 18.475], [7.271, 7.19, 23.976], [3.77, 3.377, 22.447], [9.013, 6.445, 18.91], [2.131, 7.538, 19.478], [0.271, 1.937, 23.972], [9.018, 6.043, 23.551], [5.522, 2.264, 22.162], [3.898, 0.704, 19.566], [5.365, 4.409, 19.261], [5.52, 6.042, 23.552], [9.019, 2.265, 22.16], [0.268, 4.747, 23.919], [9.595, 1.411, 17.038], [5.765, 1.405, 20.183], [3.949, 6.068, 19.436], [2.019, 7.511, 22.158], [6.178, 5.16, 17.45], [7.269, 8.631, 22.448], [7.877, 6.578, 16.937], [7.614, 9.887, 17.693], [7.752, 2.846, 14.384], [3.413, 2.315, 12.185], [9.652, 5.696, 15.745], [2.898, 5.353, 13.658], [8.803, 3.817, 18.516], [3.758, 8.526, 20.327], [7.607, 9.07, 12.958], [7.762, 8.386, 15.608], [1.899, 7.088, 13.303], [8.016, 6.665, 12.723], [4.752, 0.133, 17.053], [0.97, 4.166, 17.696], [4.486, 4.496, 14.043], [9.122, 1.429, 12.881], [8.608, 4.906, 13.914], [5.524, 2.462, 18.529], [10.132, 9.091, 17.26], [8.905, 9.72, 19.589], [6.51, 7.72, 13.964], [2.097, 9.454, 18.256], [6.068, 9.465, 16.656], [8.556, 4.982, 19.881]]}, "structure_after_r2SCAN": {"cell_angstrom": [10.5, 10.5, 29.0], "elements": "O Si O O O O O O O O O O O Si Si Si O O Si Si O O O O Si Si O Si Si O Si O Si O O O O Si O Si Si O O O Si O O O O O Si O O O O O O O Si O Si O Si O O Si Si Si Si O O O Hf O O Hf Hf O O O O O O O O O O O O Hf O O O Hf O Hf O O O O O O Hf O Hf O O Hf Hf Hf O O Hf O O O Hf Hf O O O O Hf O Hf Hf O Hf O Hf O Hf O O Hf Hf O O O Hf O O O Hf Eu O O O O Nb O O O O O O O O O Eu Eu O O Eu Nb O Nb Nb", "tags": "011001110001000011001101111100011001001110000010100101100001111000110011111211222221112122211112112122211122112122221122112121221122211222111212111111111111111111111111", "positions_angstrom": [[9.02, 7.674, 5.905], [8.57, 8.15, 12.013], [3.785, 7.788, 10.232], [6.569, 7.898, 8.515], [5.704, 0.952, 7.557], [5.42, 2.853, 15.858], [1.621, 7.346, 17.261], [2.331, 1.518, 9.913], [7.184, 9.766, 5.967], [5.627, 4.313, 5.339], [6.888, 3.154, 7.224], [1.419, 3.652, 11.206], [9.786, 10.264, 5.865], [10.114, 6.482, 6.243], [3.222, 9.884, 6.185], [6.782, 3.162, 5.596], [10.151, 8.324, 12.376], [3.477, 5.595, 11.697], [4.653, 4.762, 6.605], [9.652, 3.538, 5.88], [5.69, 6.039, 10.227], [1.259, 7.208, 10.587], [3.261, 10.345, 7.737], [5.852, 2.35, 9.612], [1.326, 8.929, 16.89], [2.304, 7.902, 9.574], [1.879, 9.46, 9.565], [0.794, 7.188, 12.116], [9.175, 4.836, 8.502], [6.327, 1.685, 5.105], [5.993, 0.391, 6.033], [6.851, 10.27, 9.551], [4.542, 6.695, 11.158], [0.166, 2.249, 5.738], [3.303, 5.57, 6.18], [9.516, 3.533, 12.375], [5.41, 5.811, 7.571], [2.508, 6.942, 6.597], [5.237, 7.361, 12.488], [6.41, 1.029, 10.46], [7.633, 8.951, 9.146], [2.224, 7.022, 8.19], [3.272, 8.268, 6.105], [9.987, 6.098, 7.835], [8.67, 9.215, 6.396], [1.891, 0.118, 5.564], [8.374, 8.266, 10.425], [4.352, 3.371, 7.441], [7.686, 1.447, 11.301], [10.084, 5.055, 5.433], [0.534, 0.724, 6.268], [9.819, 4.452, 9.909], [1.067, 7.062, 5.886], [1.045, 1.349, 12.423], [5.595, 1.651, 13.563], [8.748, 9.251, 8.017], [8.274, 3.358, 5.024], [9.363, 3.619, 7.463], [5.638, 2.512, 8.03], [5.136, 0.489, 11.319], [4.417, 1.115, 12.621], [1.839, 9.375, 15.46], [10.467, 4.329, 11.354], [4.597, 10.316, 5.465], [0.81, 0.624, 7.897], [6.348, 6.304, 8.771], [2.04, 2.158, 11.404], [6.453, 2.084, 14.847], [2.168, 0.381, 8.787], [7.698, 5.417, 8.766], [1.391, 4.524, 14.362], [10.503, 5.739, 12.187], [9.0, 10.393, 16.037], [0.78, 8.922, 20.147], [10.204, 0.378, 14.531], [2.116, 0.985, 23.39], [2.247, 4.414, 19.382], [2.067, 2.248, 18.638], [3.865, 7.384, 23.821], [3.865, 10.191, 23.762], [7.364, 10.193, 23.77], [7.367, 2.134, 23.82], [3.866, 4.942, 23.767], [5.244, 8.78, 14.919], [1.327, 6.091, 19.59], [7.142, 3.667, 20.239], [9.106, 4.988, 21.814], [2.578, 1.683, 15.842], [9.115, 7.709, 22.006], [9.115, 0.987, 23.392], [5.614, 10.236, 21.808], [3.418, 0.108, 13.368], [7.52, 0.884, 19.8], [3.819, 2.026, 17.466], [3.937, 3.635, 20.236], [2.116, 6.236, 23.394], [3.188, 6.0, 15.481], [6.888, 6.062, 19.608], [9.105, 10.237, 21.808], [6.641, 6.1, 14.887], [7.364, 4.944, 23.775], [5.615, 4.988, 21.813], [5.617, 0.986, 23.393], [3.759, 4.17, 17.566], [2.026, 0.35, 19.765], [5.77, 8.042, 17.723], [3.866, 2.132, 23.82], [0.366, 3.572, 22.294], [1.828, 0.558, 14.441], [5.633, 7.67, 19.705], [2.113, 4.984, 21.811], [0.269, 3.791, 20.114], [3.868, 8.822, 22.291], [2.116, 2.457, 22.002], [5.616, 7.709, 22.008], [2.113, 10.232, 21.807], [1.154, 5.599, 16.132], [4.9, 4.837, 15.917], [0.364, 10.191, 23.759], [0.367, 7.384, 23.82], [7.108, 0.679, 15.439], [0.151, 1.014, 19.609], [0.366, 8.821, 22.29], [7.231, 8.68, 20.235], [7.366, 3.577, 22.297], [10.475, 2.597, 18.341], [7.367, 7.385, 23.822], [3.866, 3.573, 22.294], [9.218, 6.605, 18.849], [2.249, 7.707, 19.358], [0.368, 2.132, 23.819], [9.114, 6.238, 23.397], [5.618, 2.459, 22.008], [3.976, 0.872, 19.444], [5.494, 4.575, 19.137], [5.617, 6.237, 23.398], [9.116, 2.461, 22.006], [0.365, 4.942, 23.765], [9.599, 1.424, 17.064], [5.824, 1.552, 20.057], [4.074, 6.208, 19.343], [2.116, 7.706, 22.004], [6.242, 5.231, 17.314], [7.365, 8.826, 22.294], [7.908, 6.755, 16.968], [7.705, 9.78, 17.577], [7.758, 2.932, 14.355], [3.472, 2.371, 12.131], [9.719, 5.893, 15.699], [2.913, 5.378, 13.566], [8.912, 3.957, 18.242], [3.86, 8.695, 20.196], [7.626, 9.191, 12.844], [7.765, 8.492, 15.438], [1.913, 7.152, 13.268], [8.018, 6.762, 12.683], [4.821, 0.303, 17.001], [1.049, 4.279, 17.525], [4.526, 4.512, 13.947], [9.129, 1.44, 12.828], [8.664, 4.989, 13.902], [5.602, 2.635, 18.431], [10.231, 9.163, 17.106], [9.034, 9.859, 19.432], [6.511, 7.815, 13.887], [2.171, 9.616, 18.131], [6.059, 9.557, 16.539], [8.778, 5.052, 19.721]]}, "run_times": ["melt and quench of 2 cells with the learned potential PET-MAD, 64 runs (168 atoms): 2,501 to 6,194 s each on 4 vCPUs (AMD EPYC, Intel Xeon).", "r²SCAN relaxation in VASP, 128 runs (168 atoms): 1,434 to 18,487 s each on 16 vCPUs (AMD EPYC, Intel Xeon).", "HSE06 single point in VASP, 4 runs (168 atoms): 1,682 to 2,807 s each on 16 vCPUs (AMD EPYC, Intel Xeon)."]}